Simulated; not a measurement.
{"formula": "YAgTe2", "space_group": "P3m1", "property": "phonon spectrum", "method": {"name": "harmonic phonons by finite displacements in r²SCAN+rVV10", "program": "The DFT code for the forces and phonopy 4.13 for the interpolation, with our own scripts for the force constants and sums", "known_error": "In our tests of r²SCAN on insulators without moments, the highest optical frequency at Γ, without any longitudinal shift, was typically 1.3% from the measured one (91 crystals) and the entropy at 298 K 1.2% (62), with nine in ten within about 6 and 4%, but one soft polar mode was 30% too low."}, "notes": ["The force constants are from frozen waves at 4 distinct wavevectors, on a superlattice that is at least 8 Å across.", "The LO–TO splitting is from Born charges and ε∞ found by perturbation theory with r²SCAN.", "The optical frequencies at Γ are without the shift of the longitudinal modes.", "On a superlattice under 10 Å across the displacements may be off by 5% or more, since it has few of the long waves on which they rest.", "The sums over the modes are given whether or not the crystal survives to each temperature, and leave out anharmonicity and thermal expansion.", "An instability between the calculated wavevectors could be missed, as could a weak one to a uniform strain.", "The Debye temperature is that of a Debye spectrum with the same mean frequency, and can lie far from the usual one, which rests on the sound waves.", "The dispersion's lines are in the reciprocal axes of the conventional cell, and run from Γ up to the wave that doubles the primitive cell. A point with * is interpolated, which is least sure for the lowest branches, and can make a real mode imaginary. At ζ = 0 the longitudinal modes have their shift for that direction. On a superlattice under 10 Å across, a low mode with * can be off by half or more, as one was in our test of HfVGe.", "The values leave out spin–orbit coupling.", "The remaining notes are on the crystal's structure and ground state.", "r²SCAN+rVV10 puts Cu's and Ag's filled d levels too high, so such a compound's gap is typically 0.6 to 1.1 eV too narrow, and can close.", "With spin–orbit coupling a gap in r²SCAN+rVV10 is usually too narrow, so it needn't be nearer the real one than the gap without."], "structure": {"cell": {"a": 4.459, "c": 7.276}, "sites": [["Ag", "1a", 0, 0, 0], ["Y", "1b", "1/3", "2/3", 0.4011], ["Te", "1a", 0, 0, 0.6241], ["Te", "1c", "2/3", "1/3", 0.1536]], "relaxed_in": "r²SCAN+rVV10", "starting_structure": "a calculated one from the Alexandria database"}, "values": {"has_imaginary_modes": false, "highest_frequency_cm-1": 195, "optical_frequencies_at_gamma_cm-1": [57, 57, 99, 118, 118, 132, 132, 141, 177], "highest_longitudinal_frequency_at_gamma_cm-1": 195, "frequencies_at_zone_boundary_cm-1": {"A": [15, 15, 60, 60, 60, 83, 115, 115, 134, 134, 141, 195], "M": [30, 43, 64, 67, 70, 102, 122, 126, 135, 136, 153, 182], "L": [32, 37, 56, 65, 72, 106, 125, 130, 134, 138, 149, 176]}, "dispersion_cm-1": {"(ζ, 0, 0)": {"ζ = 0": [0, 0, 0, 57, 57, 99, 118, 118, 132, 141, 177, 182], "ζ = 1/8*": [18, 20, 37, 56, 60, 99, 116, 118, 134, 142, 172, 182], "ζ = 1/4*": [30, 34, 53, 59, 74, 102, 110, 118, 135, 145, 161, 182], "ζ = 3/8*": [31, 46, 53, 64, 81, 101, 115, 121, 136, 145, 151, 183], "ζ = 1/2": [30, 43, 64, 67, 70, 102, 122, 126, 135, 136, 153, 182]}, "(ζ, ζ, 0)": {"ζ = 0": [0, 0, 0, 57, 57, 99, 118, 118, 132, 141, 177, 182], "ζ = 1/6*": [33, 42, 50, 65, 75, 103, 106, 123, 135, 146, 161, 179], "ζ = 1/4*": [35, 45, 53, 70, 80, 102, 115, 129, 133, 148, 155, 173], "ζ = 1/3*": [32, 44, 55, 67, 87, 104, 121, 127, 136, 147, 153, 169], "ζ = 1/2": [30, 43, 64, 67, 70, 102, 122, 126, 135, 136, 153, 182]}, "(0, 0, ζ)": {"ζ = 0": [0, 0, 0, 57, 57, 102, 118, 118, 132, 132, 141, 195], "ζ = 1/8*": [6, 6, 19, 57, 57, 100, 118, 118, 133, 133, 141, 195], "ζ = 1/4*": [11, 11, 37, 59, 59, 95, 116, 116, 133, 133, 141, 195], "ζ = 3/8*": [14, 14, 53, 60, 60, 88, 115, 115, 134, 134, 141, 195], "ζ = 1/2": [15, 15, 60, 60, 60, 83, 115, 115, 134, 134, 141, 195]}}, "density_of_states": {"bin_width_cm-1": 10, "percent_of_modes": [0, 1, 2, 9, 6, 9, 8, 6, 2, 2, 7, 8, 8, 10, 8, 6, 2, 5, 2, 0]}, "mean_frequency_cm-1": 101, "mean_frequency_by_element_cm-1": {"Ag": 76, "Y": 122, "Te": 103}, "debye_temperature_of_the_mean_frequency_K": 194, "widest_gap_cm-1": 0, "zero_point_energy_meV_per_atom": 18.8, "vibrational_free_energy_meV_per_atom": {"50 K": 17, "100 K": 9, "200 K": -22, "298 K": -65, "600 K": -240, "1000 K": -532}, "vibrational_entropy_J_per_K_mol_atoms": {"50 K": 9.4, "100 K": 21.3, "200 K": 36.8, "298 K": 46.4, "600 K": 63.7, "1000 K": 76.4}, "isochoric_heat_capacity_J_per_K_mol_atoms": {"50 K": 13.4, "100 K": 20.5, "200 K": 23.7, "298 K": 24.4, "600 K": 24.8, "1000 K": 24.9}, "isochoric_specific_heat_at_298_K_J_per_g_K": 0.216, "mean_on_site_force_constant_N_per_m": {"Ag": 46, "Y": 89, "Te": 94}, "rms_displacement_along_one_axis_at_298_K_Å": {"Ag": 0.161, "Y": 0.121, "Te": 0.118}, "rms_displacement_along_one_axis_at_0_K_Å": {"Ag": 0.052, "Y": 0.045, "Te": 0.041}, "rms_displacement_by_axis_at_298_K_Å": {"Ag": {"c": 0.143, "perpendicular to c": 0.17}, "Y": {"c": 0.136, "perpendicular to c": 0.113}, "Te": {"c": 0.114, "perpendicular to c": 0.12}}}, "ground_state": {"method": "r²SCAN+rVV10", "program": "dft", "energy_above_hull_meV_per_atom": 31, "magnetic_order": "none"}, "notes_on_the_results": {"notes": ["The zone's boundary is listed only where a wave doubles the cell. The softest mode there has 52% of its kinetic energy on Te, 29% on Ag and 18% on Y, and moves the atoms mostly perpendicular to c. Ag moves furthest.", "The spectrum has no gap wider than 6 cm⁻¹.", "The remaining notes are on the crystal's structure and ground state.", "Another structure of this formula, one from the Materials Project in space group P-42_1m, lies 29 meV per atom below the crystal."]}, "run_times": {"this_property": ["r²SCAN+rVV10 single point, 9 runs (4 atoms, 288 k-points): 12 to 22 s each on 4 vCPUs (AMD EPYC), summing to 2.9 min.", "r²SCAN+rVV10 single point, 20 runs (8 atoms, 144 k-points): 8 to 37 s each on 16 vCPUs, summing to 4.6 min.", "r²SCAN DFPT permittivity and Born charges with their ground state (4 atoms, 144 k-points, 405-point k-mesh for the density and further k-points of its own for the field's response): 67 s on 4 vCPUs (AMD EPYC).", "phonopy, phonon spectrum and thermal properties from given force constants (4 atoms): 3 s on 4 vCPUs (AMD EPYC).", "phonopy, phonon density of states from given force constants (4 atoms): 2 s on 4 vCPUs (AMD EPYC).", "phonopy, phonon dispersion from given force constants (4 atoms): 2 s on 4 vCPUs (AMD EPYC).", "Together these used 90 vCPU-minutes."]}}